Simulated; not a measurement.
{"formula": "AgRu3O12", "space_group": "R3c", "property": "electric field gradients and quadrupole couplings", "method": {"name": "r²SCAN", "program": "dft", "known_error": "In our tests on 74 crystals, none a known magnet or with a U, 83 quadrupole couplings lay typically 10% from the measured ones, but small ones can be far off, and in four salts with nearly degenerate d orbitals Fe's Mössbauer splittings were mostly 1.6 to 3 times too large."}, "notes": ["The gradients are for atoms at rest. Vzz is the tensor's principal value of largest size. A coupling is the size of eQVzz/h, for the isotope's tabulated quadrupole moment Q (Stone, IAEA, INDC(NDS)-0833, 2021). A site's number counts its element's sites in the structure's order.", "The gradients are those of the magnetic state, whose order, uneven filling of the orbitals or slight distortion can give a site a gradient or an asymmetry that the structure's symmetry forbids. Where it makes a site's atoms differ, the largest is given. An NQR line leaves out the hyperfine field of that order, which would split it.", "The remaining notes are on the crystal's structure and ground state.", "r²SCAN can choose the wrong magnetic order, or give one to a crystal that really has none."], "caution": "Some of these results are doubtful; see the notes after them.", "structure": {"cell": {"a": 8.785, "c": 30.509}, "sites": [["Ag", "6a", 0, 0, 0], ["Ru", "18b", 0.0417, 0.3122, 0.085], ["O", "18b", 0.1114, 0.2565, 0.0382], ["O", "18b", 0.1503, 0.3836, 0.4038], ["O", "18b", 0.2163, 0.4311, 0.1191], ["O", "18b", 0.2255, 0.4315, 0.2777]], "relaxed_in": "r²SCAN", "starting_structure": "a calculated one from the Alexandria database"}, "values": {"sites": {"Ag": {"Vzz_1e21_V_per_m2": -0.25, "asymmetry": 0.0}, "Ru": {"Vzz_1e21_V_per_m2": 5.98, "asymmetry": 0.83, "isotope": "101Ru", "quadrupole_coupling_size_MHz": 66.5, "highest_NQR_line_MHz": 18.1}, "O1": {"Vzz_1e21_V_per_m2": 6.83, "asymmetry": 0.17, "Vzz_axis": "towards a neighbouring Ru", "isotope": "17O", "quadrupole_coupling_size_MHz": 4.23, "highest_NQR_line_MHz": 1.26}, "O2": {"Vzz_1e21_V_per_m2": 5.83, "asymmetry": 0.73, "Vzz_axis": "towards a neighbouring Ru", "isotope": "17O", "quadrupole_coupling_size_MHz": 3.61, "highest_NQR_line_MHz": 0.998}, "O3": {"Vzz_1e21_V_per_m2": 7.19, "asymmetry": 0.36, "Vzz_axis": "towards a neighbouring Ru", "isotope": "17O", "quadrupole_coupling_size_MHz": 4.45, "highest_NQR_line_MHz": 1.3}, "O4": {"Vzz_1e21_V_per_m2": 6.16, "asymmetry": 0.58, "Vzz_axis": "towards a neighbouring Ru", "isotope": "17O", "quadrupole_coupling_size_MHz": 3.81, "highest_NQR_line_MHz": 1.08}}}, "ground_state": {"method": "r²SCAN", "program": "dft", "energy_above_hull_meV_per_atom": 78, "magnetic_order": "ferromagnetic", "kind_of_order_is_decided_in_this_method": false}, "notes_on_the_results": {"notes": ["By Löwdin's projections, O1's p orbital along the axis of Vzz holds 1.44 electrons, and the two across it 1.62 each on average; O3's p orbital along the axis of Vzz holds 1.43 electrons, and the two across it 1.62 each on average; O4's p orbital along the axis of Vzz holds 1.41 electrons, and the two across it 1.58 each on average. These counts move charge from anions to cations, so they compare only between sites with like neighbours, and to about 0.03 electron. In our tests an imbalance of under 0.2 electron followed the gradient poorly.", "Where the asymmetry is near 1, Vzz's sign and axis say little.", "The remaining notes are on the crystal's structure and ground state.", "The magnetic order is undecided, since a rougher run with opposed spins, which are slight within the atomic spheres, ended near or below parallel spins and wasn't followed up.", "In r²SCAN, a gap as narrow as this crystal's is often half the real one, or less."]}, "run_times": {"this_property": ["r²SCAN single point with electric field gradients, 2 runs (32 atoms, spin-polarised): 89 s (108 k-points) and 2.2 min (196 k-points) on 16 vCPUs (AMD EPYC).", "r²SCAN single point (32 atoms, 196 k-points, spin-polarised): 3.1 min on 16 vCPUs (AMD EPYC).", "Together these used 1.8 vCPU-hours."]}}